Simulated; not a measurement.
{"material": "amorphous SiO₂ on Ga₂AsSb", "family": "amorphous insulators on silicon, germanium and other cubic channels", "design": {"channel": "Ga2AsSb", "host": "Si", "guest": null, "share": 0.1, "nitrogen": 0}, "what": "one periodic stack of amorphous SiO₂ and Ga₂AsSb(001), with two interfaces", "formula": "Ga48As20O118Sb20Si53", "method": "A stack is periodic, with two abrupt interfaces on Ga₂AsSb(001), and has no native oxide, interlayer, hydrogen or fixed charge. Both of the channel's faces end in Ga. The insulator has just enough extra anions to take the electrons of the faces' cut bonds. The channel is an unstrained, ordered cell of eight atoms, and not a random alloy. The insulator was melted and quenched between the faces by the learned potential PET-MAD, with every mass set to 25 u, under restraints that keep the channel whole, its back bonds free of anions, the anions apart and the film unpolarised. Then r²SCAN relaxed it for up to about eight steps at one k-point, with the channel's inner planes held, and lined up the two sides by the potentials at their atoms. The insulator's edges are medians over 6 cells of the glass alone, which PET-MAD quenched and r²SCAN relaxed. They are from PBE0 with 1/ε∞ of exact exchange, in one snapshot of PET-MAD's zero-point and 300 K vibrations. The channel's edges are HSE06's at r²SCAN's lattice, with the valence edge raised as spin–orbit coupling raises r²SCAN's. The code is our DFT code, but for the channel's lattice and spin–orbit shift and the glass's ε∞, which are VASP's.", "check_against_measurements": {"summary": "This method failed its check, against internal photoemission from one group on 12 channels and photoemission from seven groups on silicon. Between channels, a change in the insulator's conduction edge over the channel's valence edge was 0.68 eV off (root mean square), where 0.5 was allowed and predicting no change gives 0.70. A change of insulator was 0.69 eV off for electrons, against 0.64, and 0.87 for holes, against 0.92. Without silica, both were about twice as far off as predicting no change. Against internal photoemission, the conduction edges of insulators other than silica lay 0.5 eV too low on silicon, on average, and 0.5 eV too high on germanium. Barriers for holes were 0.7 eV too high on average, and Al₂O₃'s and HfO₂'s on silicon 0.9 to 2.3 eV too high. Nine of the alloy channels weren't compared, SiGe among them. The channel's gap, which the barrier for electrons subtracts, is unchecked, as are the density, the permittivity and the bonds.", "properties": {}}, "caveats": ["The potential feels no long-range field, and it sets where the ions near the interface end up, and so the interface's dipole. Melting eight pairs again in r²SCAN moved their mean barriers by up to 0.7 eV, and the standard errors leave that out.", "A stack has a gap if r²SCAN gives it over 0.3 eV at its one k-point. The others are averaged in, and the mean is unsound if they are the majority.", "By our own rule, a cell is partly crystallised if its cations' strongest Bragg peak is over half a perfect crystal's. Glassy ones have 0.15 to 0.4 of it, and some lie between.", "The hybrid's gaps of these glasses can miss those of real films by about 2 eV either way. Silica's is 9.9 eV against a measured 8.9 (Afanas'ev and Stesmans, 2000)."], "this_stack": {"electron_barrier_ev": 3.121, "hole_barrier_ev": 6.304, "r2scan_gap_at_one_k_point_ev": 1.081}, "mean_of_all_stacks": {"electron_barrier_ev": 3.805, "hole_barrier_ev": 5.62, "percent_with_a_gap": 80.0}, "partly_crystallised": false, "strongest_bragg_peak_of_the_cations": 0.203, "mean_atom_of_the_channel_faces": {"bonds_to_insulator_anions": 1.75, "bonds_to_insulator_cations": 0.062, "bonds_along_the_face": 0.0, "share_with_under_four_bonds": 0.25}, "largest_force_left_ev_angstrom": 0.065, "quench_ps": 13.8, "structure_from_learned_potential": {"lattice_angstrom": [[11.814, 0.0, 0.0], [0.0, 11.814, 0.0], [0.0, 0.0, 33.848]], "sites_fractional": [["Ga", 0.9844, 0.9649, 0.4274], ["Ga", 0.2272, 0.2232, 0.4229], ["Ga", 0.0125, 0.4977, 0.4291], ["Ga", 0.2803, 0.8014, 0.4422], ["Ga", 0.4999, 0.9842, 0.4422], ["Ga", 0.7925, 0.2994, 0.4383], ["Ga", 0.5385, 0.5443, 0.4443], ["Ga", 0.8636, 0.7461, 0.4533], ["As", 0.1212, 0.367, 0.3877], ["Sb", 0.3933, 0.121, 0.3907], ["As", 0.1408, 0.8801, 0.3911], ["Sb", 0.3785, 0.6358, 0.3988], ["As", 0.6278, 0.3808, 0.3972], ["Sb", 0.8757, 0.1328, 0.3947], ["As", 0.6367, 0.8741, 0.3986], ["Sb", 0.8901, 0.6374, 0.3877], ["Ga", 0.0063, 0.2439, 0.3464], ["Ga", 0.2478, 0.0085, 0.3477], ["Ga", 0.0236, 0.7608, 0.3466], ["Ga", 0.2486, 0.5051, 0.351], ["Ga", 0.5202, 0.2573, 0.3498], ["Ga", 0.7327, 0.9992, 0.3521], ["Ga", 0.5159, 0.759, 0.3531], ["Ga", 0.7382, 0.5022, 0.3508], ["As", 0.125, 0.125, 0.3054], ["Sb", 0.375, 0.375, 0.3054], ["As", 0.125, 0.625, 0.3054], ["Sb", 0.375, 0.875, 0.3054], ["As", 0.625, 0.125, 0.3054], ["Sb", 0.875, 0.375, 0.3054], ["As", 0.625, 0.625, 0.3054], ["Sb", 0.875, 0.875, 0.3054], ["Ga", 0.0087, 0.0, 0.2618], ["Ga", 0.2413, 0.25, 0.2618], ["Ga", 0.0087, 0.5, 0.2618], ["Ga", 0.2413, 0.75, 0.2618], ["Ga", 0.5087, 0.0, 0.2618], ["Ga", 0.7413, 0.25, 0.2618], ["Ga", 0.5087, 0.5, 0.2618], ["Ga", 0.7413, 0.75, 0.2618], ["As", 0.125, 0.375, 0.2181], ["Sb", 0.375, 0.125, 0.2181], ["As", 0.125, 0.875, 0.2181], ["Sb", 0.375, 0.625, 0.2181], ["As", 0.625, 0.375, 0.2181], ["Sb", 0.875, 0.125, 0.2181], ["As", 0.625, 0.875, 0.2181], ["Sb", 0.875, 0.625, 0.2181], ["Ga", 0.0087, 0.25, 0.1745], ["Ga", 0.2413, 0.0, 0.1745], ["Ga", 0.0087, 0.75, 0.1745], ["Ga", 0.2413, 0.5, 0.1745], ["Ga", 0.5087, 0.25, 0.1745], ["Ga", 0.7413, 0.0, 0.1745], ["Ga", 0.5087, 0.75, 0.1745], ["Ga", 0.7413, 0.5, 0.1745], ["As", 0.125, 0.125, 0.1309], ["Sb", 0.375, 0.375, 0.1309], ["As", 0.125, 0.625, 0.1309], ["Sb", 0.375, 0.875, 0.1309], ["As", 0.625, 0.125, 0.1309], ["Sb", 0.875, 0.375, 0.1309], ["As", 0.625, 0.625, 0.1309], ["Sb", 0.875, 0.875, 0.1309], ["Ga", 0.0049, 0.0076, 0.0887], ["Ga", 0.2478, 0.239, 0.0853], ["Ga", 0.0148, 0.4966, 0.0888], ["Ga", 0.2443, 0.745, 0.0883], ["Ga", 0.5075, 0.0027, 0.0873], ["Ga", 0.7437, 0.2429, 0.0889], ["Ga", 0.5056, 0.5049, 0.0845], ["Ga", 0.7463, 0.7403, 0.0892], ["As", 0.1118, 0.3574, 0.0453], ["Sb", 0.3926, 0.1281, 0.0367], ["As", 0.1165, 0.8694, 0.051], ["Sb", 0.3576, 0.6195, 0.0383], ["As", 0.6404, 0.3726, 0.0469], ["Sb", 0.8705, 0.1257, 0.042], ["As", 0.6337, 0.875, 0.0497], ["Sb", 0.8903, 0.6247, 0.0459], ["Ga", 0.981, 0.2628, 0.9941], ["Ga", 0.2367, 0.9895, 0.0135], ["Ga", 0.9831, 0.7833, 0.0027], ["Ga", 0.2505, 0.4295, 0.0007], ["Ga", 0.5108, 0.3085, 0.996], ["Ga", 0.7675, 0.9671, 0.0026], ["Ga", 0.5202, 0.7457, 0.0124], ["Ga", 0.7863, 0.4685, 0.0075], ["O", 0.2298, 0.0263, 0.891], ["O", 0.3865, 0.6486, 0.7842], ["Si", 0.7881, 0.5288, 0.4798], ["O", 0.0853, 0.8667, 0.9065], ["O", 0.4166, 0.5246, 0.8553], ["O", 0.4183, 0.9078, 0.7509], ["Si", 0.7366, 0.315, 0.5238], ["O", 0.8185, 0.4856, 0.61], ["Si", 0.5117, 0.1809, 0.51], ["O", 0.273, 0.1665, 0.6807], ["O", 0.4716, 0.5866, 0.5705], ["O", 0.8572, 0.9237, 0.7065], ["Si", 0.7162, 0.3648, 0.6823], ["O", 0.9891, 0.7349, 0.711], ["O", 0.6774, 0.215, 0.9023], ["Si", 0.93, 0.8376, 0.7326], ["Si", 0.1989, 0.966, 0.5875], ["O", 0.4312, 0.9108, 0.8629], ["O", 0.123, 0.9745, 0.824], ["O", 0.2985, 0.849, 0.928], ["O", 0.025, 0.8897, 0.7618], ["O", 0.9062, 0.2872, 0.8977], ["Si", 0.6307, 0.6144, 0.9426], ["O", 0.0453, 0.1308, 0.8739], ["O", 0.9371, 0.5016, 0.9023], ["Si", 0.4735, 0.4623, 0.6812], ["Si", 0.6796, 0.7527, 0.6482], ["Si", 0.8423, 0.3503, 0.6071], ["Si", 0.4965, 0.5828, 0.7656], ["Si", 0.8655, 0.3988, 0.921], ["O", 0.4045, 0.2519, 0.4908], ["Si", 0.0853, 0.8565, 0.8046], ["Si", 0.6827, 0.7589, 0.741], ["O", 0.1854, 0.7718, 0.4836], ["O", 0.7119, 0.0795, 0.683], ["O", 0.6056, 0.438, 0.672], ["O", 0.5564, 0.7129, 0.6342], ["Si", 0.0785, 0.4079, 0.6339], ["O", 0.3158, 0.2995, 0.8931], ["O", 0.2943, 0.5339, 0.5195], ["Si", 0.9432, 0.4252, 0.7131], ["Si", 0.3094, 0.2776, 0.6552], ["Si", 0.0735, 0.5864, 0.5665], ["O", 0.1938, 0.3392, 0.6418], ["O", 0.9741, 0.7978, 0.8252], ["O", 0.9583, 0.1625, 0.7917], ["Si", 0.8478, 0.8331, 0.8122], ["O", 0.8121, 0.4475, 0.7016], ["O", 0.2319, 0.9774, 0.72], ["O", 0.3112, 0.5202, 0.921], ["O", 0.2943, 0.0584, 0.5956], ["O", 0.841, 0.968, 0.8082], ["O", 0.0753, 0.0546, 0.673], ["O", 0.7011, 0.5521, 0.9755], ["O", 0.7958, 0.2953, 0.567], ["Si", 0.5044, 0.0201, 0.8508], ["O", 0.5052, 0.9088, 0.932], ["Si", 0.7889, 0.9779, 0.6676], ["O", 0.0023, 0.8524, 0.646], ["Si", 0.4201, 0.5746, 0.8993], ["O", 0.6735, 0.0243, 0.9629], ["Si", 0.1922, 0.9352, 0.9242], ["O", 0.9043, 0.7417, 0.9027], ["O", 0.3608, 0.7374, 0.5304], ["O", 0.0174, 0.5214, 0.8272], ["O", 0.9774, 0.5065, 0.7503], ["O", 0.4305, 0.71, 0.8951], ["O", 0.1308, 0.5474, 0.4592], ["O", 0.4278, 0.536, 0.6451], ["O", 0.3569, 0.8273, 0.6794], ["O", 0.2065, 0.3586, 0.4877], ["Si", 0.2528, 0.6791, 0.7773], ["O", 0.4439, 0.1375, 0.8606], ["O", 0.3864, 0.8968, 0.4598], ["Si", 0.0315, 0.7306, 0.6649], ["Si", 0.0702, 0.4839, 0.7848], ["Si", 0.2409, 0.4026, 0.9123], ["Si", 0.8686, 0.6118, 0.6103], ["O", 0.2585, 0.2246, 0.5482], ["O", 0.8759, 0.4401, 0.4543], ["O", 0.1716, 0.9933, 0.966], ["O", 0.6277, 0.0218, 0.8799], ["O", 0.7657, 0.698, 0.6172], ["Si", 0.4826, 0.4234, 0.8332], ["O", 0.0946, 0.3469, 0.7845], ["O", 0.701, 0.6482, 0.9029], ["O", 0.7029, 0.7208, 0.696], ["O", 0.0552, 0.7137, 0.9618], ["O", 0.536, 0.4795, 0.794], ["Si", 0.956, 0.1626, 0.908], ["O", 0.6902, 0.57, 0.4499], ["O", 0.7423, 0.4522, 0.5161], ["O", 0.885, 0.3822, 0.9702], ["O", 0.4988, 0.5769, 0.4946], ["Si", 0.8363, 0.1021, 0.7962], ["O", 0.7986, 0.2476, 0.4888], ["Si", 0.4151, 0.8413, 0.9041], ["O", 0.9498, 0.2944, 0.7289], ["O", 0.3806, 0.2472, 0.6157], ["O", 0.3908, 0.3867, 0.0128], ["O", 0.0328, 0.4424, 0.6779], ["O", 0.1908, 0.3718, 0.9551], ["O", 0.3915, 0.3525, 0.6839], ["O", 0.3955, 0.3228, 0.8211], ["Si", 0.2282, 0.7761, 0.5284], ["O", 0.2079, 0.1552, 0.4711], ["O", 0.8731, 0.8727, 0.9846], ["O", 0.6061, 0.2735, 0.5234], ["O", 0.5771, 0.7244, 0.964], ["O", 0.8562, 0.6419, 0.4924], ["O", 0.1523, 0.6951, 0.558], ["O", 0.4668, 0.5348, 0.7224], ["O", 0.1657, 0.7053, 0.6636], ["O", 0.0034, 0.1673, 0.9521], ["O", 0.9121, 0.8849, 0.4642], ["Si", 0.6335, 0.9501, 0.9269], ["Si", 0.0126, 0.9879, 0.637], ["Si", 0.0348, 0.2403, 0.7614], ["O", 0.2357, 0.1684, 0.8339], ["O", 0.1827, 0.5609, 0.7761], ["Si", 0.3531, 0.1684, 0.5775], ["O", 0.8811, 0.0275, 0.6374], ["O", 0.4637, 0.1345, 0.5526], ["O", 0.547, 0.003, 0.8065], ["O", 0.8479, 0.0755, 0.8997], ["Si", 0.2708, 0.7788, 0.6455], ["O", 0.0964, 0.6458, 0.8881], ["O", 0.7609, 0.778, 0.8428], ["Si", 0.1797, 0.4888, 0.4985], ["O", 0.6713, 0.2755, 0.7155], ["O", 0.0711, 0.0148, 0.595], ["O", 0.5371, 0.3185, 0.9441], ["O", 0.607, 0.6688, 0.7644], ["Si", 0.3447, 0.2326, 0.8524], ["O", 0.9783, 0.332, 0.6136], ["O", 0.5283, 0.5365, 0.9253], ["O", 0.9513, 0.6339, 0.6477], ["O", 0.0797, 0.4945, 0.5315], ["O", 0.7028, 0.8874, 0.6485], ["O", 0.7614, 0.1553, 0.8322], ["O", 0.1269, 0.1609, 0.7401], ["Si", 0.2695, 0.2436, 0.501], ["O", 0.5529, 0.0831, 0.4806], ["Si", 0.776, 0.7544, 0.8906], ["O", 0.187, 0.7647, 0.8085], ["Si", 0.5349, 0.9718, 0.7598], ["Si", 0.0353, 0.7408, 0.9159], ["O", 0.3433, 0.7124, 0.6137], ["O", 0.1079, 0.5172, 0.6068], ["O", 0.2498, 0.7599, 0.739], ["O", 0.7712, 0.3, 0.6448], ["Si", 0.4559, 0.636, 0.6143], ["O", 0.2141, 0.9032, 0.5463], ["O", 0.5702, 0.3715, 0.8649], ["Si", 0.4087, 0.6082, 0.5275], ["Si", 0.3148, 0.8703, 0.722], ["Si", 0.1555, 0.0742, 0.8546], ["O", 0.1407, 0.427, 0.881], ["O", 0.7249, 0.8604, 0.9138], ["Si", 0.1767, 0.0921, 0.7022], ["Si", 0.7372, 0.1219, 0.8771], ["O", 0.7319, 0.4176, 0.915], ["O", 0.7654, 0.1141, 0.7567], ["O", 0.8211, 0.7809, 0.7642], ["O", 0.2134, 0.885, 0.6253], ["O", 0.9446, 0.6329, 0.5717], ["Si", 0.0471, 0.5245, 0.874], ["Si", 0.6745, 0.1421, 0.7226], ["O", 0.5533, 0.0894, 0.7366], ["O", 0.6362, 0.8848, 0.748], ["Si", 0.6213, 0.3381, 0.9078]]}, "structure_after_r2scan": {"lattice_angstrom": [[11.814, 0.0, 0.0], [0.0, 11.814, 0.0], [0.0, 0.0, 33.848]], "sites_fractional": [["Ga", 0.9851, 0.9639, 0.4271], ["Ga", 0.2265, 0.2233, 0.4206], ["Ga", 0.01, 0.492, 0.4269], ["Ga", 0.2764, 0.7991, 0.4403], ["Ga", 0.4978, 0.9801, 0.4411], ["Ga", 0.7895, 0.2953, 0.4369], ["Ga", 0.5379, 0.5412, 0.4429], ["Ga", 0.8683, 0.7402, 0.4526], ["As", 0.1205, 0.365, 0.3859], ["Sb", 0.3943, 0.1211, 0.3908], ["As", 0.1399, 0.8809, 0.3901], ["Sb", 0.3781, 0.6347, 0.3985], ["As", 0.6258, 0.3787, 0.397], ["Sb", 0.8749, 0.1298, 0.3946], ["As", 0.6369, 0.8698, 0.3991], ["Sb", 0.8905, 0.6344, 0.3868], ["Ga", 0.0036, 0.2408, 0.3458], ["Ga", 0.2489, 0.0097, 0.3474], ["Ga", 0.0228, 0.7604, 0.3462], ["Ga", 0.2494, 0.506, 0.3507], ["Ga", 0.5184, 0.2565, 0.349], ["Ga", 0.731, 0.9959, 0.3521], ["Ga", 0.5154, 0.758, 0.3528], ["Ga", 0.7371, 0.5013, 0.3508], ["As", 0.125, 0.125, 0.3054], ["Sb", 0.375, 0.375, 0.3054], ["As", 0.125, 0.625, 0.3054], ["Sb", 0.375, 0.875, 0.3054], ["As", 0.625, 0.125, 0.3054], ["Sb", 0.875, 0.375, 0.3054], ["As", 0.625, 0.625, 0.3054], ["Sb", 0.875, 0.875, 0.3054], ["Ga", 0.0087, 0.0, 0.2618], ["Ga", 0.2413, 0.25, 0.2618], ["Ga", 0.0087, 0.5, 0.2618], ["Ga", 0.2413, 0.75, 0.2618], ["Ga", 0.5087, 0.0, 0.2618], ["Ga", 0.7413, 0.25, 0.2618], ["Ga", 0.5087, 0.5, 0.2618], ["Ga", 0.7413, 0.75, 0.2618], ["As", 0.125, 0.375, 0.2181], ["Sb", 0.375, 0.125, 0.2181], ["As", 0.125, 0.875, 0.2181], ["Sb", 0.375, 0.625, 0.2181], ["As", 0.625, 0.375, 0.2181], ["Sb", 0.875, 0.125, 0.2181], ["As", 0.625, 0.875, 0.2181], ["Sb", 0.875, 0.625, 0.2181], ["Ga", 0.0087, 0.25, 0.1745], ["Ga", 0.2413, 0.0, 0.1745], ["Ga", 0.0087, 0.75, 0.1745], ["Ga", 0.2413, 0.5, 0.1745], ["Ga", 0.5087, 0.25, 0.1745], ["Ga", 0.7413, 0.0, 0.1745], ["Ga", 0.5087, 0.75, 0.1745], ["Ga", 0.7413, 0.5, 0.1745], ["As", 0.125, 0.125, 0.1309], ["Sb", 0.375, 0.375, 0.1309], ["As", 0.125, 0.625, 0.1309], ["Sb", 0.375, 0.875, 0.1309], ["As", 0.625, 0.125, 0.1309], ["Sb", 0.875, 0.375, 0.1309], ["As", 0.625, 0.625, 0.1309], ["Sb", 0.875, 0.875, 0.1309], ["Ga", 0.0035, 0.0087, 0.0882], ["Ga", 0.2452, 0.2406, 0.085], ["Ga", 0.0124, 0.4987, 0.0888], ["Ga", 0.2428, 0.7455, 0.0883], ["Ga", 0.5067, 0.0036, 0.0872], ["Ga", 0.742, 0.2444, 0.0884], ["Ga", 0.5035, 0.5058, 0.0841], ["Ga", 0.7456, 0.7405, 0.0889], ["As", 0.1059, 0.3571, 0.0447], ["Sb", 0.3885, 0.1259, 0.0352], ["As", 0.1108, 0.8667, 0.05], ["Sb", 0.3517, 0.6191, 0.037], ["As", 0.6312, 0.3685, 0.0453], ["Sb", 0.8669, 0.1245, 0.0407], ["As", 0.6311, 0.8739, 0.0487], ["Sb", 0.8857, 0.6227, 0.0446], ["Ga", 0.9753, 0.263, 0.9928], ["Ga", 0.2302, 0.9879, 0.0127], ["Ga", 0.9744, 0.7828, 0.0013], ["Ga", 0.2415, 0.4349, 0.0], ["Ga", 0.4973, 0.2998, 0.9946], ["Ga", 0.7629, 0.9657, 0.0014], ["Ga", 0.5133, 0.7468, 0.0119], ["Ga", 0.7759, 0.4676, 0.0071], ["O", 0.217, 0.0266, 0.89], ["O", 0.3734, 0.6459, 0.7823], ["Si", 0.7866, 0.5244, 0.4778], ["O", 0.0736, 0.8676, 0.9045], ["O", 0.4093, 0.5259, 0.8541], ["O", 0.4053, 0.9064, 0.7501], ["Si", 0.7297, 0.3108, 0.522], ["O", 0.8101, 0.4843, 0.6078], ["Si", 0.5054, 0.1766, 0.5092], ["O", 0.2624, 0.1624, 0.6793], ["O", 0.4631, 0.5851, 0.5693], ["O", 0.846, 0.9216, 0.7051], ["Si", 0.7027, 0.3634, 0.6807], ["O", 0.977, 0.7337, 0.7097], ["O", 0.6668, 0.2149, 0.9003], ["Si", 0.9183, 0.8363, 0.7316], ["Si", 0.1878, 0.9633, 0.5858], ["O", 0.4201, 0.9103, 0.8613], ["O", 0.113, 0.9754, 0.8219], ["O", 0.2858, 0.8469, 0.9253], ["O", 0.0141, 0.8891, 0.7601], ["O", 0.895, 0.2871, 0.8956], ["Si", 0.6209, 0.6142, 0.942], ["O", 0.0316, 0.1307, 0.8711], ["O", 0.9263, 0.5007, 0.9009], ["Si", 0.4607, 0.4611, 0.6799], ["Si", 0.6706, 0.7498, 0.6469], ["Si", 0.832, 0.3486, 0.6057], ["Si", 0.4838, 0.5801, 0.7643], ["Si", 0.8552, 0.3977, 0.9201], ["O", 0.399, 0.2465, 0.4891], ["Si", 0.0739, 0.8571, 0.8034], ["Si", 0.6712, 0.7567, 0.7397], ["O", 0.18, 0.7696, 0.4818], ["O", 0.701, 0.0777, 0.6815], ["O", 0.5928, 0.4376, 0.6701], ["O", 0.5477, 0.7087, 0.633], ["Si", 0.0669, 0.4054, 0.6333], ["O", 0.3032, 0.2996, 0.8924], ["O", 0.2898, 0.5331, 0.5174], ["Si", 0.9294, 0.4237, 0.7121], ["Si", 0.2977, 0.2744, 0.6542], ["Si", 0.0668, 0.5825, 0.565], ["O", 0.1811, 0.3358, 0.6417], ["O", 0.9625, 0.7972, 0.8231], ["O", 0.945, 0.1592, 0.7894], ["Si", 0.8355, 0.8314, 0.8111], ["O", 0.7986, 0.4458, 0.7001], ["O", 0.2181, 0.9743, 0.7185], ["O", 0.2998, 0.5216, 0.9186], ["O", 0.2816, 0.0574, 0.5932], ["O", 0.8276, 0.9653, 0.8051], ["O", 0.0642, 0.0535, 0.6709], ["O", 0.696, 0.5531, 0.9737], ["O", 0.788, 0.2926, 0.5655], ["Si", 0.4936, 0.0199, 0.85], ["O", 0.4932, 0.9098, 0.9305], ["Si", 0.7775, 0.9757, 0.6663], ["O", 0.9918, 0.8499, 0.6444], ["Si", 0.4109, 0.5749, 0.8985], ["O", 0.6656, 0.023, 0.9617], ["Si", 0.1804, 0.9347, 0.9233], ["O", 0.8931, 0.7428, 0.8999], ["O", 0.3547, 0.7364, 0.5289], ["O", 0.0047, 0.52, 0.826], ["O", 0.9636, 0.5051, 0.7491], ["O", 0.4216, 0.7102, 0.8931], ["O", 0.1245, 0.546, 0.458], ["O", 0.4146, 0.5341, 0.6436], ["O", 0.346, 0.8267, 0.6785], ["O", 0.2055, 0.3584, 0.4847], ["Si", 0.2398, 0.6774, 0.7759], ["O", 0.4323, 0.1375, 0.8587], ["O", 0.3816, 0.8952, 0.4579], ["Si", 0.0213, 0.7289, 0.6639], ["Si", 0.0565, 0.4825, 0.7838], ["Si", 0.2289, 0.4037, 0.9118], ["Si", 0.8606, 0.6103, 0.6086], ["O", 0.2504, 0.2243, 0.5458], ["O", 0.8723, 0.4347, 0.4522], ["O", 0.1627, 0.992, 0.9651], ["O", 0.6159, 0.0216, 0.8787], ["O", 0.7572, 0.6961, 0.6157], ["Si", 0.472, 0.4225, 0.8324], ["O", 0.081, 0.3456, 0.7825], ["O", 0.689, 0.647, 0.9015], ["O", 0.6936, 0.719, 0.6947], ["O", 0.0446, 0.7126, 0.9596], ["O", 0.5232, 0.476, 0.7921], ["Si", 0.9454, 0.1631, 0.9064], ["O", 0.6891, 0.571, 0.4487], ["O", 0.7368, 0.4473, 0.5135], ["O", 0.8758, 0.3806, 0.9685], ["O", 0.4951, 0.5786, 0.493], ["Si", 0.8226, 0.1002, 0.7948], ["O", 0.7915, 0.242, 0.4873], ["Si", 0.404, 0.8409, 0.9029], ["O", 0.9359, 0.2926, 0.7273], ["O", 0.3674, 0.2456, 0.6143], ["O", 0.3849, 0.3943, 0.0052], ["O", 0.019, 0.4411, 0.6769], ["O", 0.1772, 0.3758, 0.9542], ["O", 0.38, 0.3504, 0.6824], ["O", 0.3827, 0.3234, 0.8203], ["Si", 0.2214, 0.7728, 0.5266], ["O", 0.2012, 0.1541, 0.4686], ["O", 0.8675, 0.8734, 0.981], ["O", 0.5989, 0.2705, 0.5222], ["O", 0.5677, 0.7252, 0.9627], ["O", 0.8591, 0.634, 0.4912], ["O", 0.1465, 0.6904, 0.5564], ["O", 0.4539, 0.5339, 0.7208], ["O", 0.1556, 0.7042, 0.662], ["O", 0.996, 0.1683, 0.9498], ["O", 0.9117, 0.8806, 0.4625], ["Si", 0.6224, 0.9486, 0.9264], ["Si", 0.0012, 0.9854, 0.6354], ["Si", 0.0211, 0.2386, 0.7598], ["O", 0.2243, 0.1683, 0.8327], ["O", 0.1683, 0.5602, 0.7743], ["Si", 0.3423, 0.1672, 0.5757], ["O", 0.8695, 0.0242, 0.6357], ["O", 0.4547, 0.1331, 0.552], ["O", 0.5361, 0.0022, 0.8054], ["O", 0.8379, 0.0746, 0.8981], ["Si", 0.2612, 0.7781, 0.6444], ["O", 0.0835, 0.6476, 0.8855], ["O", 0.7484, 0.7751, 0.841], ["Si", 0.1753, 0.487, 0.4967], ["O", 0.6555, 0.2728, 0.7129], ["O", 0.0593, 0.0105, 0.5931], ["O", 0.528, 0.3167, 0.9425], ["O", 0.5942, 0.6663, 0.7624], ["Si", 0.3326, 0.2329, 0.8518], ["O", 0.9676, 0.3289, 0.6127], ["O", 0.5184, 0.5362, 0.9244], ["O", 0.9421, 0.6321, 0.6464], ["O", 0.0762, 0.4897, 0.5303], ["O", 0.692, 0.8848, 0.647], ["O", 0.7492, 0.1523, 0.8308], ["O", 0.1132, 0.1604, 0.7378], ["Si", 0.2635, 0.2413, 0.4985], ["O", 0.5485, 0.0779, 0.4807], ["Si", 0.7637, 0.7529, 0.8893], ["O", 0.1756, 0.7651, 0.8065], ["Si", 0.5226, 0.9698, 0.759], ["Si", 0.0235, 0.7416, 0.9142], ["O", 0.3348, 0.7127, 0.6126], ["O", 0.0982, 0.5133, 0.6058], ["O", 0.2379, 0.757, 0.7372], ["O", 0.7586, 0.3001, 0.6431], ["Si", 0.4457, 0.634, 0.6131], ["O", 0.2045, 0.8994, 0.5449], ["O", 0.5614, 0.3702, 0.8631], ["Si", 0.4038, 0.6076, 0.5257], ["Si", 0.3026, 0.8685, 0.7212], ["Si", 0.1438, 0.0743, 0.8535], ["O", 0.1313, 0.4282, 0.879], ["O", 0.7121, 0.8605, 0.911], ["Si", 0.1645, 0.0898, 0.7008], ["Si", 0.7264, 0.1206, 0.8762], ["O", 0.7222, 0.4174, 0.9129], ["O", 0.7515, 0.1146, 0.7553], ["O", 0.8091, 0.7787, 0.7627], ["O", 0.204, 0.8842, 0.624], ["O", 0.9383, 0.6308, 0.5704], ["Si", 0.0358, 0.5244, 0.873], ["Si", 0.661, 0.1398, 0.721], ["O", 0.5401, 0.0856, 0.7345], ["O", 0.6234, 0.8823, 0.7464], ["Si", 0.6114, 0.338, 0.9067]]}, "definitions": "The barrier for holes is the channel's valence edge less the insulator's, and that for electrons is the insulator's conduction edge less the channel's. By our own rule, the glass's valence edge passes over one filled level for every 20 anions, which in oxides usually puts it 0.2 to 0.7 eV under the highest, and with nitrogen can put it further. Its conduction edge passes over up to as many empty levels that are spread over fewer than ten atoms.", "run_times": ["r²SCAN and HSE06 on the channel's crystal in our DFT code (8 atoms): 91 s on 16 vCPUs (AMD EPYC).", "melt, quench and vibrations of the glass with PET-MAD, 6 runs (117 atoms): 2,438 to 2,602 s each on 4 vCPUs (AMD EPYC).", "r²SCAN relaxation of the glass in our DFT code, 6 runs (117 atoms): 114 to 294 s each on 16 vCPUs (AMD EPYC, Intel Xeon).", "levels of the glass in our DFT code, once with HSE06 and twice with dielectric-dependent PBE0, 6 runs (117 atoms): 205 to 374 s each on 16 vCPUs (AMD EPYC, Intel Xeon).", "melt and quench of the insulator on the channel with PET-MAD, 10 runs (259 atoms): 709 to 1,507 s each on 16 vCPUs (AMD EPYC, Intel Xeon).", "r²SCAN relaxation of the stack in our DFT code, 10 runs (259 atoms): 212 to 640 s each on 16 vCPUs (AMD EPYC, Intel Xeon)."]}